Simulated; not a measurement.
{"formula": "Hf2Ti4Sn3N3", "space_group": "C2/c", "property": "orbital make-up of the electronic states", "method": {"name": "r²SCAN, with Löwdin's projections of the states", "program": "our DFT code", "known_error": "In our tests on 61 crystals, our DFT code and VASP agreed within 0.05 eV on a centre and 1 point on a share nine times in ten, but another choice of orbitals often changes a share by 10 to 60% of itself, and typically moves a centre by 0.1 eV, or by 0.3 for an early metal's d and 0.7 for a metal's p."}, "notes": ["Our DFT code projects the states on free atoms' orbitals, made orthogonal by Löwdin's method, and our own script averages over energy, so counts and shares are approximate.", "A shell's centre is the mean energy of the middle 80% of its filled states, over all its element's atoms, and its marks are the means around their 10% and 90% points. Its count includes its share of the bonds, so a formally empty shell has one too.", "What a shell has below the lowest energy that is counted, as in the 2s bands of N, O and F, is left out, so its count can be short.", "Energies are from the Fermi level, and states are counted down to −12 eV, or −17 for Sn 5s. A shell may have gaps between its marks, so its centre is a mean and needn't be a level. Weight in a distant band can pull a mark far out, and the centre too.", "Densities of states are of both spins, and are converged to about 5%, except beside narrow peaks and in dips. Those at the Fermi level are averaged over about 0.1 eV, so beside a steep edge they take in its tail.", "The rest of the states lies in shells that aren't named, such as most elements' outer s, or in no orbital, as between the atoms. Most metals' empty p shells aren't projected on, so their neighbours' counts and shares take in part of that weight.", "These states are calculated without spin–orbit coupling, which would split Hf 5d and Sn 5p."], "structure": {"cell": {"a": 9.518, "b": 5.498, "c": 14.243, "beta": 102.86}, "sites": [["Hf", "8f", 0.0552, 0.0843, 0.9125], ["Ti", "8f", 0.1102, 0.4195, 0.0802], ["Ti", "8f", 0.2217, 0.4154, 0.4196], ["Sn", "4e", 0, 0.5638, 0.25], ["Sn", "8f", 0.1764, 0.0931, 0.2497], ["N", "4c", 0.25, 0.25, 0], ["N", "8f", 0.0834, 0.2501, 0.5001]], "relaxed_in": "r²SCAN", "starting_structure": "a calculated one from the Open Quantum Materials Database"}, "values": {"filled_shells": {"Hf 5d": {"electrons_per_atom": 2.8, "centre_eV": -3.59, "lower_mark_eV": -7.0, "upper_mark_eV": -0.6}, "Ti 3d": {"electrons_per_atom": 2.8, "centre_eV": -2.53, "lower_mark_eV": -6.2, "upper_mark_eV": -0.3}, "Sn 5s": {"electrons_per_atom": 1.4, "centre_eV": -8.13, "lower_mark_eV": -11.2, "upper_mark_eV": -3.7}, "Sn 5p": {"electrons_per_atom": 2.8, "centre_eV": -3.91, "lower_mark_eV": -8.5, "upper_mark_eV": -1.5}, "N 2p": {"electrons_per_atom": 4.1, "centre_eV": -5.78, "lower_mark_eV": -6.9, "upper_mark_eV": -4.7}}, "states_at_the_fermi_level_per_eV_per_atom": 0.58, "mean_states_per_eV_per_atom_in_ranges_from_the_fermi_level": {"−1.5 to 0 eV": 0.37, "−0.3 to 0 eV": 0.53, "0 to 0.3 eV": 0.66, "0 to 1.5 eV": 0.72}, "shares_at_the_fermi_level_percent": {"Ti 3d": 68, "Hf 5d": 15, "Sn 5p": 9, "N 2p": 3, "Sn 5s": 1, "the rest": 4}, "states_at_the_fermi_level_per_eV_per_atom_of_its_element": {"Hf 5d": 0.53, "Ti 3d": 1.18, "Sn 5s": 0.035, "Sn 5p": 0.2, "N 2p": 0.077}}, "ground_state": {"method": "r²SCAN", "program": "our DFT code", "energy_above_hull_meV_per_atom": 50, "magnetic_order": "none"}, "notes_on_the_results": {"notes": ["Within 1.5 eV of the Fermi level the density of states, per eV and atom and averaged over about 0.1 eV, is highest (0.91) at the upper end of that range. Within 1.5 eV of the Fermi level it is lowest (0.26) at −1.30 eV."]}, "run_times": {"this_property": ["Our DFT code, r²SCAN single point with density of states (24 atoms, 192 k-points, 980-point k-mesh for the density of states): 5.3 min on 16 vCPUs (Intel Xeon)."]}}